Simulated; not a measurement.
{"formula": "RuP4", "space_group": "P-1", "property": "electronic permittivity and Born charges", "method": {"name": "HSE06 perturbation theory, with the ions held, on the structure from r²SCAN", "program": "dft", "known_error": "In our tests of HSE06 on 19 crystals without moments, the electronic permittivity was typically 2% from the measured one, and at worst 35% too low."}, "notes": ["Those differ slightly, which adds to the error of any difference between the runs, and can by itself fail a check.", "The structure's stability wasn't tested in HSE06.", "The remaining notes are on the crystal's structure and ground state.", "The gap in r²SCAN is typically 20 to 30% too narrow, by our tests."], "caution": "Some of these results are doubtful; see the notes after them.", "structure": {"cell": {"a": 4.732, "b": 7.17, "c": 7.548, "alpha": 111.1, "beta": 90.37, "gamma": 100.52}, "sites": [["Ru", "1a", 0, 0, 0], ["Ru", "2i", 0.0587, 0.6265, 0.3291], ["P", "2i", 0.1787, 0.1616, 0.7849], ["P", "2i", 0.2059, 0.7042, 0.8759], ["P", "2i", 0.273, 0.4272, 0.4508], ["P", "2i", 0.3409, 0.914, 0.5625], ["P", "2i", 0.3912, 0.1691, 0.2316], ["P", "2i", 0.4016, 0.6317, 0.0993]], "relaxed_in": "r²SCAN", "starting_structure": "a measured one from the Crystallography Open Database"}, "values": {"electronic_permittivity": null, "refractive_index": null, "principal_refractive_indices": null, "birefringence": null, "reflectance_below_the_gap": null, "electronic_polarisability_Å3_per_formula_unit": null, "electronic_permittivity_tensor": null, "born_charges_e": null}, "ground_state": {"method": "r²SCAN", "program": "dft", "energy_above_hull_meV_per_atom": 0, "magnetic_order": "none"}, "notes_on_the_results": {"notes": ["The numbers that follow are only as calculated, and are too unsure to count as results. The response to a field didn't converge with the k-points of our usual mesh, nor with those of a finer one.", "Electronic permittivity ε∞, with the ions held: principal values of 13.03, 13.40 and 13.62, with a mean of 13.35. Well below the gap and above the vibrations, the mean gives a refractive index of 3.654, and the birefringence is 0.081.", "Born charges in e, as means over directions, with their range over an element's sites: Ru −4.85 to −4.58, P +0.90 to +1.43.", "Where the gap without exact exchange is narrow or closed, as it is here, HSE06's electronic permittivity can be far off."]}, "run_times": {"this_property": ["HSE06 single point (15 atoms, 24 k-points): 18 s on 16 vCPUs (AMD EPYC).", "HSE06 DFPT permittivity and Born charges with their ground state (15 atoms, 24 k-points): 10 min on 16 vCPUs (AMD EPYC).", "HSE06 DFPT permittivity and Born charges with their ground state (15 atoms, 96 k-points): 24 min on 32 vCPUs (AMD EPYC).", "r²SCAN DFPT permittivity and Born charges with their ground state (15 atoms, 24 k-points): 35 s on 16 vCPUs (AMD EPYC).", "r²SCAN DFPT permittivity and Born charges with their ground state, 2 runs (15 atoms): 39 s (96 k-points) and 1.9 min (72 k-points, 240-point k-mesh for the density and further k-points of its own for the field's response) on 16 vCPUs (AMD EPYC).", "Together these used 17 vCPU-hours."]}}